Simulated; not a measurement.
{"formula": "Ba4Sr2Ca5", "space_group": "Pbam", "property": "orbital make-up of the electronic states", "method": {"name": "r²SCAN, with Löwdin's projections of the states", "program": "our DFT code", "known_error": "In our tests on 61 crystals, our DFT code and VASP agreed within 0.05 eV on a centre and 1 point on a share nine times in ten, but another choice of orbitals often changes a share by 10 to 60% of itself, and typically moves a centre by 0.1 eV, or by 0.3 for an early metal's d and 0.7 for a metal's p."}, "notes": ["Our DFT code projects the states on free atoms' orbitals, made orthogonal by Löwdin's method, and our own script averages over energy, so counts and shares are approximate.", "A shell's centre is the mean energy of the middle 80% of its filled states, over all its element's atoms, and its marks are the means around their 10% and 90% points. Its count includes its share of the bonds, so a formally empty shell has one too.", "Energies are from the Fermi level, and states are counted down to −17 eV. A shell may have gaps between its marks, so its centre is a mean and needn't be a level. Weight in a distant band can pull a mark far out, and the centre too.", "Densities of states are of both spins, and are converged to about 5%, except beside narrow peaks and in dips. Those at the Fermi level are averaged over about 0.1 eV, so beside a steep edge they take in its tail.", "The rest of the states lies in shells that aren't named, such as most elements' outer s, or in no orbital, as between the atoms. Most metals' empty p shells aren't projected on, so their neighbours' counts and shares take in part of that weight.", "The empty d shells of Ba, Sr and Ca are projected on for the shares, and not for the counts.", "The d shells of Ba, Sr and Ca are wide enough to take in part of the neighbours' states, so their weight at the Fermi level can be too high.", "These states are calculated without spin–orbit coupling, which would split Ba 5p."], "caution": "The crystal's structure or ground state is in some doubt; see the notes after the results.", "values": {"filled_shells": {"Ba 5p": {"electrons_per_atom": 6.0, "centre_eV": -14.6, "lower_mark_eV": -14.8, "upper_mark_eV": -14.4}}, "states_at_the_fermi_level_per_eV_per_atom": 0.84, "mean_states_per_eV_per_atom_in_ranges_from_the_fermi_level": {"−1.5 to 0 eV": 0.89, "−0.3 to 0 eV": 0.95, "0 to 0.3 eV": 0.89, "0 to 1.5 eV": 1.58}, "shares_at_the_fermi_level_percent": {"Ba 5d": 39, "Ca 3d": 26, "Sr 4d": 13, "the rest": 21}, "states_at_the_fermi_level_per_eV_per_atom_of_its_element": {"Ba 5d": 0.91, "Sr 4d": 0.6, "Ca 3d": 0.49}}, "structure": {"cell": {"a": 10.817, "b": 25.804, "c": 4.261}, "sites": [["Ba", "4g", 0.0664, 0.1499, 0], ["Ba", "4g", 0.2066, 0.4276, 0], ["Sr", "4g", 0.0561, 0.6891, 0], ["Ca", "2b", 0, 0, 0.5], ["Ca", "4h", 0.1394, 0.5613, 0.5], ["Ca", "4h", 0.244, 0.285, 0.5]], "relaxed_in": "r²SCAN", "starting_structure": "a calculated one from the Alexandria database"}, "ground_state": {"method": "r²SCAN", "program": "our DFT code", "energy_above_hull_meV_per_atom": 30, "magnetic_order": "antiferromagnetic", "kind_of_order_is_decided_in_this_method": false}, "notes_on_the_results": {"notes": ["Within 1.5 eV of the Fermi level the density of states, per eV and atom and averaged over about 0.1 eV, is highest (2.05) at +1.30 eV. Within 1.5 eV of the Fermi level it is lowest (0.69) at −1.15 eV.", "The remaining notes are on the crystal's structure and ground state.", "The magnetic order is undecided, since the lowest states are too close to rank with confidence. Only some starts reach its moments, and DFT often gives such a metal moments that the real one lacks, so this one's may not be real.", "In its magnetic order, a distortion shifts atoms by up to 0.07 Å, which is averaged out in the structure that is given."]}, "run_times": {"this_property": ["Our DFT code, r²SCAN single point with density of states, with its SCF unconverged, 2 runs (44 atoms, 72 k-points, 144-point k-mesh for the density of states, spin-polarised): 63 to 73 min each on 32 vCPUs (AMD EPYC).", "Our DFT code, r²SCAN single point with density of states, 2 runs (44 atoms, 72 k-points, 144-point k-mesh for the density of states, spin-polarised): 4.0 to 4.6 h each on 32 vCPUs (Intel Xeon).", "Together these used 348 vCPU-hours.", "Of these, the runs added for the analysis of the shells (methods run: r²SCAN) used 186 vCPU-hours.", "Of these, the runs added for the analysis of the Fermi level (methods run: r²SCAN) used 162 vCPU-hours.", "A calculation may also rest on runs that weren't added for it."]}}